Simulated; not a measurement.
{"formula": "Ba2Au4ZnIn3", "space_group": "P-4m2", "property": "Mössbauer parameters", "of": {"nucleus": "197Au"}, "method": {"name": "r²SCAN", "program": "dft", "known_error": "Those of linear gold(I) were 11 to 38% too small, and those of square-planar gold(III) up to 1.9 mm/s off, most of all where the measured one is near zero."}, "notes": ["Spin–orbit coupling is left out, which can move the gradients at and beside Au and In. In our tests it moved some heavy elements' by next to nothing, and Bi's in Bi₂Se₃ by over half.", "The line was fitted to shifts from −1.47 to +2.45 mm/s, so one outside that range may be further off."], "values": {"sites": {"Au1": {"isomer_shift_mm_per_s": null, "quadrupole_splitting_mm_per_s": 1.15, "Vzz_1e21_V_per_m2": 10.8, "asymmetry": 0, "Vzz_axis": "along c"}, "Au2": {"isomer_shift_mm_per_s": null, "quadrupole_splitting_mm_per_s": 0.82, "Vzz_1e21_V_per_m2": 7.75, "asymmetry": 0, "Vzz_axis": "along c"}, "Au3": {"isomer_shift_mm_per_s": null, "quadrupole_splitting_mm_per_s": 1.27, "Vzz_1e21_V_per_m2": 10.9, "asymmetry": 0.78, "Vzz_axis": "at right angles to c"}}}, "structure": {"cell": {"a": 4.918, "c": 10.6}, "sites": [["Ba", "2g", 0, 0.5, 0.25], ["Au", "1a", 0, 0, 0], ["Au", "1b", 0.5, 0.5, 0], ["Au", "2g", 0, 0.5, 0.6155], ["Zn", "1c", 0.5, 0.5, 0.5], ["In", "1d", 0, 0, 0.5], ["In", "2g", 0, 0.5, 0.8762]], "relaxed_in": "r²SCAN", "starting_structure": "a calculated one from the Alexandria database"}, "ground_state": {"method": "r²SCAN", "program": "dft", "energy_above_hull_meV_per_atom": 32, "magnetic_order": "none"}, "notes_on_the_results": {"notes": ["The parameters are for atoms at rest. Velocities are for the γ ray of 77.3 keV. The splitting has the sign of eQVzz, for the ground level's tabulated quadrupole moment Q of +547 mb (Stone, IAEA, INDC(NDS)-0833, 2021). A site's number counts its element's sites in the structure's order.", "At Au1 the isomer shift comes out as +4.30 mm/s.", "At Au2 the isomer shift comes out as +4.20 mm/s.", "At Au3 the isomer shift comes out as +4.37 mm/s.", "By Löwdin's projections in the DFT code, Au1's d orbitals hold 9.68 electrons, and dxy + dx²−y² − (dxz + dyz)/2 − dz² is −0.01, with z along the axis of Vzz; Au2's d orbitals hold 9.68 electrons, and dxy + dx²−y² − (dxz + dyz)/2 − dz² is 0.00, with z along the axis of Vzz; Au3's d orbitals hold 9.68 electrons, and dxy + dx²−y² − (dxz + dyz)/2 − dz² is −0.03, with z along the axis of Vzz. These counts move charge from anions to cations, so they compare only between sites with like neighbours, and to about 0.03 electron. A positive imbalance makes Vzz more positive, but uneven p orbitals, which aren't counted, often outweigh it.", "The isomer shift is against a source in Pt, from the density at the nucleus by a straight line that is fitted to the measured shifts of 12 sites. It misses those by nearly a fifth of their range, so the shift isn't given as a value."]}, "run_times": {"this_property": ["r²SCAN single point with electric field gradients (10 atoms, 1,568 k-points): 3.2 min on 4 vCPUs (Intel Xeon).", "r²SCAN single point with electric field gradients on a coarser k-mesh as a check (10 atoms, 726 k-points): 44 s on 4 vCPUs (Intel Xeon).", "r²SCAN single point (10 atoms, 384 k-points): 47 s on 4 vCPUs (AMD EPYC).", "Together these used 19 vCPU-minutes."]}}